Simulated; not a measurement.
{"formula": "Y2Be2GeO7", "space_group": "P-42_1m", "property": "quasiparticle band gap", "method": {"name": "G₀W₀ from r²SCAN, without phonons or spin–orbit coupling, but for the values that name the coupling", "program": "dft", "known_error": "In our tests on 11 crystals to which it gave over 7 eV, G₀W₀ from r²SCAN missed the measured band gap by 0.45 eV on average and by up to 0.9, and was too wide in all five oxides and too narrow in three of four fluorides."}, "notes": ["For the gap with spin–orbit coupling, each band edge is moved as the coupling moves it in r²SCAN.", "Excitons absorb light below this gap: by some tens of meV in a covalent semiconductor, by up to several tenths of an eV in an oxide, and by 1 to 4 eV where molecular ions or separate groups, such as NO₂⁻ or VO₄³⁻, hold them.", "The DFT code gives the quasiparticle levels, and our own scripts extrapolate them in plane waves and k-points and interpolate them onto a denser mesh of k-points."], "caution": "Some of these results are doubtful; see the notes after them.", "structure": {"cell": {"a": 7.393, "c": 4.785}, "sites": [["Y", "4e", 0.1585, 0.6585, 0.4949], ["Be", "4e", 0.3648, 0.8648, 0.0479], ["Ge", "2a", 0, 0, 0], ["O", "2c", 0, 0.5, 0.8138], ["O", "4e", 0.3577, 0.8577, 0.7182], ["O", "8f", 0.0814, 0.1711, 0.7842]], "relaxed_in": "r²SCAN", "starting_structure": "a measured one from the Crystallography Open Database"}, "values": {"band_gap_eV": 7.36, "gap_type": "indirect, but nearly direct", "valence_top_at": "Z", "conduction_bottom_at": "Γ", "least_direct_gap_eV": 7.38, "least_direct_gap_at": "Γ", "numerical_error_eV": 0.08, "quasiparticle_weight_at_valence_top": 0.79, "quasiparticle_weight_at_conduction_bottom": 0.85, "gap_between_the_same_states_in_r²SCAN_eV": 5.41, "gap_between_the_same_states_with_bare_exchange_eV": 15.2, "band_gap_with_spin_orbit_eV": 7.36, "gap_type_with_spin_orbit": "direct, or nearly so", "valence_top_with_spin_orbit_at": "Γ", "least_direct_gap_with_spin_orbit_eV": 7.36}, "ground_state": {"method": "r²SCAN", "program": "dft", "energy_above_hull_meV_per_atom": 0, "band_gap_eV": 5.39, "magnetic_order": "none"}, "notes_on_the_results": {"notes": ["Those differ slightly, which adds to the error of any difference between the runs, and can by itself fail a check.", "Other k-points, in another valley or along a flat band, lie so near an edge in energy that whether the gap is direct is too close to tell. Taken at face value, the valence band is 0.01 eV lower at Γ than at Z.", "In r²SCAN the valence-band top is at Γ, where G₀W₀'s band is too near its own top to tell which is higher.", "On 16 k-points, with the screening and the empty bands cut off at 100 eV, G₀W₀'s gap is an unconverged 6.94 eV. Extrapolating the mesh, from 8 and 16 points, changes that by −0.01 eV. Extrapolating the basis, by runs with harder PAW files and cutoffs of up to 260 eV on a coarser mesh, and by a remainder that is fitted to higher cutoffs in small cells, changes it by +0.43 eV. The numerical error is about ±0.08 eV, mostly from the basis.", "Spin–orbit coupling changes r²SCAN's gap by under 0.02 eV."]}, "run_times": {"this_property": ["G₀W₀@r²SCAN quasiparticle energies with their ground state, 3 runs (24 atoms, 676 bands, 100 eV screening cutoff): from 29 s (2 k-points) to 3.2 min (16 k-points) on 4 vCPUs (Intel Xeon), summing to 4.9 min.", "G₀W₀@r²SCAN quasiparticle energies with their ground state, 2 runs (24 atoms, 2 k-points): 5.2 min (725 bands, 105 eV screening cutoff) and 29 min (1,344 bands, 165 eV screening cutoff) on 4 vCPUs (Intel Xeon).", "G₀W₀@r²SCAN quasiparticle energies with their ground state (24 atoms, 2 k-points, 2,575 bands, 260 eV screening cutoff): 6.2 min on 16 vCPUs (AMD EPYC).", "r²SCAN single point with band energies (24 atoms, 45 k-points, bands at 2 k-points): 26 s on 4 vCPUs (Intel Xeon).", "r²SCAN+SOC single point with band energies (24 atoms, 45 k-points, with a search for the band edges over many further k-points): 17 s on 16 vCPUs (AMD EPYC).", "Together these used 4.3 vCPU-hours."]}}